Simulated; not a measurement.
{"what": "the Ge 2p and Si 2p XPS lines at a defect", "defect": "a vacancy of Ge", "place": "4.9 Å into the Si₀.₅Ge₀.₅ from interface 1, the (001) interface of Si₀.₅Ge₀.₅ under Si", "stack": "Si₀.₅Ge₀.₅ on Si(001)", "series": ["XPS lines: the Ge vacancy in a stack of Si₀.₅Ge₀.₅ on Si(001), by its depth at interface 1, the (001) interface of Si₀.₅Ge₀.₅ under Si"], "model": "The clean cell has 240 atoms and is 12.2 × 12.2 Å in the plane. It repeats 17 Å of Si₀.₅Ge₀.₅ and 16 Å of Si, with no vacuum. The cell is a coherent (001) superlattice of 17 Å of Si₀.₅Ge₀.₅ and 16 Å of Si, with Si's r²SCAN lattice constant in the plane (a = 5.444 Å). The Si₀.₅Ge₀.₅ is compressed by 1.9%. The alloy is quasi-random, with nearly its mean composition in each plane, and its band edges are those of a small cell that was chosen to match larger random ones'. It was built from the ideal lattices, and r²SCAN relaxed its atoms and, with the alloy ordered, its period.", "method": "XPS binding energies by ΔSCF in VASP 6.6.1, with plane waves to 420 eV and PAW potentials, in the screened hybrid HSE06, the meta-GGA r²SCAN and the GGA PBEsol, each self-consistent. A binding energy is the total energy with one core electron taken from one atom, less the ground state's, with the atoms held. The valence electrons relax about the hole. The hole is spherical and has no spin, and the other core electrons are frozen, so there are no multiplets, spin–orbit splittings, satellites or widths. The structures were relaxed beforehand in our DFT code's HSE06. The runs have the one k-point (¼, ¼, ¼). The electron leaves the cell, and the hole's periodic images are removed by this study's own solution of Komsa and Pasquarello's model, with the layers' calculated optical permittivities. That leaves a lone hole at its nearest interface, with the thick layer on each side going on for ever, and with any layer of under 8.5 Å between them as it is. No layer has free carriers. The defect has the lowest form that a search found near its site, from starts that were built by rule or proposed by learned potentials. It's named as it was built, and its bonds show what it became. Only a few of the added and near atoms have a hole. Most near ones were picked for a bond to an added atom or for the largest change of their potential in our DFT code, so they aren't typical. Each charge has the spin that a search for lower electronic states found in our DFT code, and keeps it with the hole. Of the charges that stayed at the defect, those given are up to three that HSE06 has lowest as the Fermi level crosses the gap of Si₀.₅Ge₀.₅, with the one at its top, and the neutral one of a bare O vacancy. None under −4 was tried, and those over +4 only for some impurities and added protons. The defect's own images are removed by that model too, with static permittivities, and its cell is lined up with the clean stack at the far atoms. The PAW files are Ge_d_GW and Si_GW. VASP's warning from BRMIX comes once, as a charged cell's run starts from neutral atoms' densities, and is harmless there. Where mixing didn't settle, a run went on by direct minimisation, and any error from FEXCP is that first try's.", "known_errors": "Against measurements, this study's HSE06 values (r²SCAN's at metals) were off on average by 0.32 eV (28.4%) in 55 shifts of atoms at interfaces or defects (with the right sign in 50 of the 51 of 0.3 eV or more), 0.33 eV (12.1%) in 16 shifts between layers (with the right sign in 16 of the 16 of 0.3 eV or more) and 0.42 eV (42% of a typical shift of 1 eV) in 38 lines counted from another element's or from a metal's Fermi level. Our marks are 25% with nine right signs in ten for each of the first two groups, and 0.5 eV for the third. By those, the first misses. Without GeO₂'s values, whose miss led us to change Ge's PAW file, the first group was 0.29 eV (26.6%) off, and the first misses. 49 more measured values have no calculated one. A measured peak's assignment to a bonding is itself often inferred, and some were measured on another shell, as Ga's and Ge's 3d. Of the shifts in the first two groups, Ge's 5 were 0.70 eV (39%) off, too small; Si's 36 were 0.20 eV (10.8%) off. As a test of the frozen core, HSE06's shifts between gas molecules were set against all-electron ΔSCF in PySCF: Ge 2p was, on average over 4 shifts, 0.04 eV (1%) too large; Si 2p was, on average over 5 shifts, 0.26 eV (12%) too large. In r²SCAN, a cell of twice the area moved six shifts in three clean stacks by up to 0.04 eV (4% of a shift of 1 eV), and a 4 × 4 mesh of k-points by up to 0.01. A shift between two layers includes this model's interface dipole. Its error can only be judged from the band offsets, which have the functional's own error too. In our DFT code's HSE06 its barrier for holes from Si₀.₅Ge₀.₅ into Si, as a mean over its interfaces, is 0.15 eV (42%) over one laboratory's measurement. Over this study's defects the size checks average 0.02, 0.03 and 0.07 eV at charges 0, ±1 and ±2 (about 9, 3 and 6% of the initial-state changes), though far-reaching forms have none. At ±3 and ±4, where few have one, the correction for the defect's images averages 0.4 eV (25%). No higher charge has one, so those are the least sure. ", "notes": ["In HSE06 and r²SCAN the hole on Si71 in charge −1 moves the unpaired electrons among the defect's atoms, which is counted in its screening, though sudden photoemission need not do that.", "An unpaired electron splits the lines of the atoms that it lies on, and the values are of the mean."], "conventions": "A shift is positive where the binding energy is higher, and counts from a layer's mean line in the clean stack: Ge 2p and Si 2p from that of the Si₀.₅Ge₀.₅. A mean line is that of the layer's regular inner atoms, with their mean initial state and the mean screening of up to three of them. A shift's initial-state part is that of the core's Kohn–Sham level in the ground state, and its final-state part is the rest, which comes from how the hole is screened. Each binding energy is calculated as a difference from the same line in a gas, and put on an absolute scale by the measured Si 2p at 107.3 eV in SiH₄ (as given in Ozaki, arXiv:1607.05544, 2016). A shift uses no measured value. The valence edge of Si₀.₅Ge₀.₅ is its bulk's, at the layer's middle in the clean stack, in each functional's own bands, and a crystal's includes spin–orbit coupling. Its distance from this cell's last filled level is our DFT code's, with r²SCAN's for PBEsol. A measurement from the Fermi level is higher by that level's height over the edge. An IAO charge is an atom's charge in our DFT code's intrinsic atomic orbitals, in HSE06, without the hole. Atoms keep their numbers in the clean stack. A depth counts from the plane that divides two layers, which an interface's own atoms can lie on either side of. Interface 1 is the (001) interface of Si₀.₅Ge₀.₅ under Si. Interface 2 is the (001) interface of Si under Si₀.₅Ge₀.₅. Added atoms follow the last. A change is an atom's binding energy with the defect, less its own in the clean stack. Places in Å count from the defect's centre, with z across the layers. A size check is what a cell of twice the area, relaxed again, would add to a line's initial-state part, going by the potential at that atom in our DFT code's HSE06. The values don't include it.", "mean_lines_of_the_clean_stack": [{"line": "Si 2p", "layer": "Si₀.₅Ge₀.₅", "inner_atoms": 40, "of_which_a_hole_counts_in_the_mean": 1, "shift_eV": "the zero", "Si 2p binding energy from the valence edge of Si₀.₅Ge₀.₅, eV": {"HSE06": 99.62, "r²SCAN": 99.75, "PBEsol": 100.04}, "standard_deviation_of_their_initial_state_shifts_in_PBEsol_eV": 0.05, "slope_of_the_layer's_initial_state_shifts_along_z_in_PBEsol_eV_per_nm": 0.0, "part of the line that is screening by the other layers, in the continuum model, eV": 0.0}, {"line": "Ge 2p", "layer": "Si₀.₅Ge₀.₅", "inner_atoms": 40, "of_which_a_hole_counts_in_the_mean": 1, "shift_eV": "the zero", "Ge 2p binding energy from the valence edge of Si₀.₅Ge₀.₅, less that of gaseous GeH₄ from the vacuum, eV": {"HSE06": -7.73, "r²SCAN": -7.6, "PBEsol": -7.36}, "standard_deviation_of_their_initial_state_shifts_in_PBEsol_eV": 0.02, "slope_of_the_layer's_initial_state_shifts_along_z_in_PBEsol_eV_per_nm": 0.0, "part of the line that is screening by the other layers, in the continuum model, eV": 0.0}, {"line": "Si 2p", "layer": "Si", "inner_atoms": 80, "of_which_a_hole_counts_in_the_mean": 1, "shift_eV": {"HSE06": 0.0, "r²SCAN": 0.0, "PBEsol": 0.0}, "Si 2p binding energy from the valence edge of Si₀.₅Ge₀.₅, eV": {"HSE06": 99.62, "r²SCAN": 99.74, "PBEsol": 100.04}, "standard_deviation_of_their_initial_state_shifts_in_PBEsol_eV": 0.01, "slope_of_the_layer's_initial_state_shifts_along_z_in_PBEsol_eV_per_nm": 0.0, "part of the line that is screening by the other layers, in the continuum model, eV": 0.0}], "the_same_atoms_in_the_clean_stack": [{"atom": "Ge79", "place": "6.3 Å into the Si₀.₅Ge₀.₅ from interface 1", "bonds_angstrom": {"Si68": 2.381, "Si83": 2.386, "Ge89": 2.427, "Ge64": 2.43}, "iao_charge": -0.04, "Ge 2p shift, eV": {"HSE06": -0.01, "r²SCAN": 0.0, "PBEsol": -0.01}, "parts_of_PBEsol's_shift_eV": {"initial_state": 0.0, "final_state": -0.01}}, {"atom": "Si71", "place": "6.3 Å into the Si₀.₅Ge₀.₅ from interface 1", "bonds_angstrom": {"Si81": 2.347, "Si61": 2.349, "Ge89": 2.387, "Ge69": 2.394}, "iao_charge": 0.04, "Si 2p shift, eV": {"HSE06": 0.02, "r²SCAN": 0.02, "PBEsol": 0.02}, "parts_of_PBEsol's_shift_eV": {"initial_state": 0.03, "final_state": -0.01}}, {"atom": "Ge101", "place": "2.1 Å into the Si₀.₅Ge₀.₅ from interface 1", "bonds_angstrom": {"Si91": 2.377, "Si96": 2.379, "Ge116": 2.428, "Ge111": 2.428}, "iao_charge": -0.04, "Ge 2p shift, eV": {"HSE06": -0.01, "r²SCAN": 0.0, "PBEsol": -0.01}, "parts_of_PBEsol's_shift_eV": {"initial_state": -0.01, "final_state": 0.0}}], "with_the_defect": [{"charge": "0", "net_spin_moment_mu_B": 0, "Fermi levels at which our DFT code's HSE06 has it lowest of the charges that stayed at the defect, in eV over the valence edge of Si₀.₅Ge₀.₅ where that layer comes nearest, in a gap of 0.73 eV": [0.0, 0.38], "place": "4.9 Å into the Si₀.₅Ge₀.₅ from interface 1", "atoms_with_a_hole": [{"atom": "Ge79", "which": "2.0 Å from the defect's centre", "place": "6.3 Å into the Si₀.₅Ge₀.₅ from interface 1", "bonds_angstrom": {"Si68": 2.405, "Ge64": 2.463, "Si83": 2.552}, "bond_angles_degrees": [100, 101, 102], "iao_charge": -0.07, "Ge 2p shift, eV": {"HSE06": -0.05, "r²SCAN": -0.17, "PBEsol": -0.19}, "parts_of_PBEsol's_shift_eV": {"initial_state": 0.04, "final_state": -0.23}, "change_eV": {"HSE06": -0.04, "r²SCAN": -0.17, "PBEsol": -0.18}, "parts_of_PBEsol's_change_eV": {"initial_state": 0.04, "final_state": -0.22}, "size_check_eV": 0.02}, {"atom": "Si71", "which": "2.1 Å from the defect's centre", "place": "6.3 Å into the Si₀.₅Ge₀.₅ from interface 1", "bonds_angstrom": {"Si61": 2.354, "Ge69": 2.397, "Si81": 2.482}, "bond_angles_degrees": [100, 103, 105], "iao_charge": 0.01, "Si 2p shift, eV": {"HSE06": 0.04, "r²SCAN": -0.08, "PBEsol": -0.08}, "parts_of_PBEsol's_shift_eV": {"initial_state": 0.33, "final_state": -0.41}, "change_eV": {"HSE06": 0.02, "r²SCAN": -0.11, "PBEsol": -0.1}, "parts_of_PBEsol's_change_eV": {"initial_state": 0.3, "final_state": -0.4}, "size_check_eV": 0.02}, {"atom": "Ge101", "which": "3.8 Å from the defect's centre", "place": "2.1 Å into the Si₀.₅Ge₀.₅ from interface 1", "bonds_angstrom": {"Si96": 2.383, "Si91": 2.39, "Ge111": 2.421, "Ge116": 2.439}, "iao_charge": -0.04, "Ge 2p shift, eV": {"HSE06": -0.08, "r²SCAN": -0.1, "PBEsol": -0.1}, "parts_of_PBEsol's_shift_eV": {"initial_state": -0.05, "final_state": -0.05}, "change_eV": {"HSE06": -0.08, "r²SCAN": -0.09, "PBEsol": -0.1}, "parts_of_PBEsol's_change_eV": {"initial_state": -0.04, "final_state": -0.06}, "size_check_eV": -0.02}], "near_atoms_angstrom": {"Ge79": [-1.37, -0.47, -1.42], "Si91": [0.39, -1.36, 1.46], "Ge99": [-0.5, 1.34, 1.47], "Si71": [1.42, 0.49, -1.45], "Ge85": [1.09, -3.3, 0.0], "Si81": [3.35, 1.19, -0.05], "Si83": [-3.37, -1.13, 0.01], "Ge84": [-1.17, 3.37, 0.01], "Ge101": [2.36, -1.15, 2.79], "Si61": [2.35, -1.17, -2.84], "Si108": [-1.24, -2.38, 2.82], "Si109": [1.19, 2.42, 2.81], "Si68": [-1.18, -2.4, -2.85], "Ge69": [1.17, 2.42, -2.84], "Si104": [-2.48, 1.22, 2.83], "Ge64": [-2.43, 1.18, -2.91], "Si76": [2.99, -2.9, -1.42]}, "PBEsol's initial-state changes of the near atoms' lines, with no hole, eV": {"Ge79 2p": 0.04, "Si91 2p": 0.4, "Ge99 2p": 0.06, "Si71 2p": 0.3, "Ge85 2p": 0.13, "Si81 2p": 0.3, "Si83 2p": 0.26, "Ge84 2p": 0.1, "Ge101 2p": -0.04, "Si61 2p": -0.09, "Si108 2p": -0.06, "Si109 2p": -0.07, "Si68 2p": -0.09, "Ge69 2p": -0.07, "Si104 2p": -0.09, "Ge64 2p": -0.08, "Si76 2p": 0.03}}, {"charge": "−1", "net_spin_moment_mu_B": 1, "hirshfeld_spins_in_dft's_HSE06": {"Si71": 0.26, "Ge79": 0.15}, "Fermi levels at which our DFT code's HSE06 has it lowest of the charges that stayed at the defect, in eV over the valence edge of Si₀.₅Ge₀.₅ where that layer comes nearest, in a gap of 0.73 eV": [0.38, 0.53], "place": "4.9 Å into the Si₀.₅Ge₀.₅ from interface 1", "atoms_with_a_hole": [{"atom": "Ge79", "which": "2.0 Å from the defect's centre", "place": "6.2 Å into the Si₀.₅Ge₀.₅ from interface 1", "bonds_angstrom": {"Si68": 2.409, "Ge64": 2.472, "Si83": 2.489}, "bond_angles_degrees": [98, 100, 101], "iao_charge": -0.19, "Ge 2p shift, eV": {"HSE06": -0.83, "r²SCAN": -0.84, "PBEsol": -0.72}, "parts_of_PBEsol's_shift_eV": {"initial_state": -0.52, "final_state": -0.2}, "change_eV": {"HSE06": -0.82, "r²SCAN": -0.83, "PBEsol": -0.72}, "parts_of_PBEsol's_change_eV": {"initial_state": -0.52, "final_state": -0.2}, "size_check_eV": 0.01}, {"atom": "Si71", "which": "2.1 Å from the defect's centre", "place": "6.2 Å into the Si₀.₅Ge₀.₅ from interface 1", "bonds_angstrom": {"Si61": 2.349, "Ge69": 2.399, "Si81": 2.406}, "bond_angles_degrees": [102, 102, 106], "iao_charge": -0.1, "Si 2p shift, eV": {"HSE06": -0.78, "r²SCAN": -0.8, "PBEsol": -0.67}, "parts_of_PBEsol's_shift_eV": {"initial_state": -0.28, "final_state": -0.39}, "change_eV": {"HSE06": -0.81, "r²SCAN": -0.82, "PBEsol": -0.7}, "parts_of_PBEsol's_change_eV": {"initial_state": -0.31, "final_state": -0.39}, "size_check_eV": 0.0}, {"atom": "Ge101", "which": "3.8 Å from the defect's centre", "place": "2.1 Å into the Si₀.₅Ge₀.₅ from interface 1", "bonds_angstrom": {"Si96": 2.385, "Si91": 2.403, "Ge111": 2.421, "Ge116": 2.447}, "iao_charge": -0.05, "Ge 2p shift, eV": {"HSE06": -0.3, "r²SCAN": -0.29, "PBEsol": -0.26}, "parts_of_PBEsol's_shift_eV": {"initial_state": -0.21, "final_state": -0.05}, "change_eV": {"HSE06": -0.29, "r²SCAN": -0.29, "PBEsol": -0.26}, "parts_of_PBEsol's_change_eV": {"initial_state": -0.19, "final_state": -0.07}, "size_check_eV": -0.01}], "near_atoms_angstrom": {"Si91": [0.37, -1.31, 1.4], "Ge79": [-1.45, -0.51, -1.3], "Ge99": [-0.48, 1.32, 1.44], "Si71": [1.57, 0.52, -1.35], "Ge85": [1.06, -3.29, -0.02], "Ge84": [-1.14, 3.36, 0.0], "Si83": [-3.48, -1.17, -0.02], "Si81": [3.47, 1.24, -0.06], "Ge101": [2.35, -1.13, 2.76], "Si61": [2.37, -1.13, -2.82], "Si108": [-1.24, -2.36, 2.78], "Si109": [1.2, 2.42, 2.78], "Ge69": [1.21, 2.39, -2.81], "Si68": [-1.24, -2.37, -2.82], "Ge64": [-2.44, 1.11, -2.88], "Si104": [-2.47, 1.21, 2.81], "Si76": [2.96, -2.9, -1.43]}, "PBEsol's initial-state changes of the near atoms' lines, with no hole, eV": {"Si91 2p": 0.3, "Ge79 2p": -0.52, "Ge99 2p": -0.1, "Si71 2p": -0.31, "Ge85 2p": -0.04, "Ge84 2p": -0.06, "Si83 2p": -0.13, "Si81 2p": -0.08, "Ge101 2p": -0.19, "Si61 2p": -0.31, "Si108 2p": -0.2, "Si109 2p": -0.22, "Ge69 2p": -0.27, "Si68 2p": -0.33, "Ge64 2p": -0.31, "Si104 2p": -0.25, "Si76 2p": -0.17}}, {"charge": "−2", "net_spin_moment_mu_B": 0, "Fermi levels at which our DFT code's HSE06 has it lowest of the charges that stayed at the defect, in eV over the valence edge of Si₀.₅Ge₀.₅ where that layer comes nearest, in a gap of 0.73 eV": [0.53, 0.73], "place": "4.9 Å into the Si₀.₅Ge₀.₅ from interface 1", "new_bonds_angstrom": {"Ge79–Si91": 2.67, "Si91–Ge99": 2.63}, "broken_bonds_angstrom": {"Si91–Si108": 2.65}, "atoms_with_a_hole": [{"atom": "Ge79", "which": "2.1 Å from the defect's centre", "place": "6.0 Å into the Si₀.₅Ge₀.₅ from interface 1", "bonds_angstrom": {"Si83": 2.4, "Si68": 2.403, "Ge64": 2.517, "Si91": 2.668}, "iao_charge": -0.16, "Ge 2p shift, eV": {"HSE06": -0.91, "r²SCAN": -0.89, "PBEsol": -0.78}, "parts_of_PBEsol's_shift_eV": {"initial_state": -0.65, "final_state": -0.13}, "change_eV": {"HSE06": -0.91, "r²SCAN": -0.89, "PBEsol": -0.77}, "parts_of_PBEsol's_change_eV": {"initial_state": -0.65, "final_state": -0.12}, "size_check_eV": -0.02}, {"atom": "Si71", "which": "2.1 Å from the defect's centre", "place": "6.0 Å into the Si₀.₅Ge₀.₅ from interface 1", "bonds_angstrom": {"Si81": 2.359, "Si61": 2.363, "Ge69": 2.479}, "bond_angles_degrees": [97, 100, 110], "iao_charge": -0.06, "Si 2p shift, eV": {"HSE06": -0.81, "r²SCAN": -0.79, "PBEsol": -0.66}, "parts_of_PBEsol's_shift_eV": {"initial_state": -0.46, "final_state": -0.2}, "change_eV": {"HSE06": -0.83, "r²SCAN": -0.82, "PBEsol": -0.68}, "parts_of_PBEsol's_change_eV": {"initial_state": -0.49, "final_state": -0.19}, "size_check_eV": -0.02}, {"atom": "Ge101", "which": "3.5 Å from the defect's centre", "place": "2.4 Å into the Si₀.₅Ge₀.₅ from interface 1", "bonds_angstrom": {"Si96": 2.388, "Ge111": 2.447, "Ge116": 2.512, "Si91": 2.616}, "iao_charge": -0.12, "Ge 2p shift, eV": {"HSE06": -0.84, "r²SCAN": -0.81, "PBEsol": -0.71}, "parts_of_PBEsol's_shift_eV": {"initial_state": -0.59, "final_state": -0.12}, "change_eV": {"HSE06": -0.83, "r²SCAN": -0.81, "PBEsol": -0.71}, "parts_of_PBEsol's_change_eV": {"initial_state": -0.58, "final_state": -0.13}, "size_check_eV": -0.02}], "near_atoms_angstrom": {"Si91": [0.29, -0.91, 0.72], "Si71": [1.72, 0.36, -1.12], "Ge79": [-1.61, -0.74, -1.15], "Ge99": [-0.52, 1.48, 1.44], "Ge85": [1.05, -3.29, -0.05], "Ge101": [2.17, -1.06, 2.52], "Si108": [-1.14, -2.19, 2.53], "Ge84": [-1.16, 3.47, 0.04], "Ge69": [1.2, 2.25, -2.64], "Ge64": [-2.38, 1.06, -2.74], "Si81": [3.6, 1.25, -0.01], "Si83": [-3.64, -1.23, 0.03], "Si61": [2.41, -1.19, -2.77], "Si68": [-1.24, -2.45, -2.79], "Si109": [1.18, 2.49, 2.79], "Si104": [-2.48, 1.27, 2.81], "Si80": [0.61, 4.19, -1.37]}, "PBEsol's initial-state changes of the near atoms' lines, with no hole, eV": {"Si91 2p": 0.43, "Si71 2p": -0.49, "Ge79 2p": -0.65, "Ge99 2p": -0.59, "Ge85 2p": -0.55, "Ge101 2p": -0.58, "Si108 2p": -0.42, "Ge84 2p": -0.3, "Ge69 2p": -0.33, "Ge64 2p": -0.34, "Si81 2p": -0.44, "Si83 2p": -0.49, "Si61 2p": -0.48, "Si68 2p": -0.49, "Si109 2p": -0.5, "Si104 2p": -0.53, "Si80 2p": -0.36}}], "agreement_of_the_functionals_on_the_changes": {"margin": 0.1, "all methods": {"on_each_atom's_sign": {"agree": 6, "disagree": 0, "too_close_to_tell": 3}, "on_each_pair's_order": {"agree": 22, "disagree": 0, "too_close_to_tell": 14}}, "r²SCAN against HSE06": {"on_each_atom's_sign": {"agree": 6, "disagree": 0, "too_close_to_tell": 3}, "on_each_pair's_order": {"agree": 23, "disagree": 0, "too_close_to_tell": 13}, "mean_difference": -0.0267, "mean_absolute_difference_as_percent_of_the_mean_size": 7.3, "mean_absolute_difference_in_changes_between_atoms_as_percent_of_their_mean_size": 13.5}, "PBEsol against HSE06": {"on_each_atom's_sign": {"agree": 6, "disagree": 0, "too_close_to_tell": 3}, "on_each_pair's_order": {"agree": 22, "disagree": 0, "too_close_to_tell": 14}, "mean_difference": 0.0411, "mean_absolute_difference_as_percent_of_the_mean_size": 20.1, "mean_absolute_difference_in_changes_between_atoms_as_percent_of_their_mean_size": 28.3}}, "median minutes for one hole on 32 CPUs, with each functional starting from the last one's orbitals": {"PBEsol": 5.9, "r²SCAN": 8.9, "HSE06": 46.3}, "run_times": ["single points of the ground state in VASP, in PBEsol, then r²SCAN, then HSE06, 4 runs (239 to 240 atoms): 3,854 to 8,231 s each on 32 vCPUs (AMD EPYC, Intel Xeon).", "single points with a core hole in VASP, in PBEsol, then r²SCAN, then HSE06, 15 runs (239 to 240 atoms): 2,365 to 7,505 s each on 32 vCPUs (AMD EPYC, Intel Xeon).", "single points with a core hole in VASP, in PBEsol, then r²SCAN, 3 runs (239 atoms): 530 to 1,694 s each on 32 vCPUs (AMD EPYC, Intel Xeon)."]}